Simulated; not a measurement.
{"formula": "LiTl2Cr3F12", "space_group": "C2", "property": "refractive index and optical absorption", "method": {"name": "r²SCAN+U by independent particles, moved to HSE06's gap, without excitons, local fields, phonons or spin–orbit coupling", "program": "dft", "known_error": "We have no test on magnets, and in our tests on 54 other crystals with direct gaps over 1.2 eV, it missed the refractive index measured below the gap by 3% on average."}, "notes": ["In a magnet one shift for all transitions is crude, and those within an ion's own shell, which colour many such crystals, are missing. If p, d or f levels of Tl form a band edge, spin–orbit coupling mixes them, which can brighten a weak or forbidden transition, though not one that parity forbids, and can shrink the spread between polarisations.", "The onsets share the error of HSE06's gap. In our tests on 44 magnetic insulators of 3d metals, HSE06 missed the measured gap, mostly an edge of absorption, by 0.7 eV on average, and was usually too wide.", "The remaining notes are on the crystal's structure and ground state.", "In our tests on five chlorides and bromides, the gap in r²SCAN with a U was up to 1.5 eV too narrow. We have tested no fluoride, whose gap may be several eV too narrow.", "r²SCAN+U can choose the wrong magnetic order, or give one to a crystal that really has none."], "caution": "Some of these results are doubtful; see the notes after them.", "values": {"refractive_index_at_long_wavelengths": 1.61, "electronic_permittivity": 2.58, "refractive_index_at_589_nm": 1.62, "refractive_index_at_589_nm_by_polarisation": {"at 57° from c": 1.61, "along b": 1.61, "at 21° from a": 1.65}, "birefringence_at_long_wavelengths": 0.039, "birefringence_at_589_nm": 0.04, "abbe_number": 48, "onset_of_direct_absorption_at_1_per_μm_eV": 5.61, "onset_above_band_gap_eV": 0.67, "onset_of_direct_absorption_at_10_per_μm_eV": 7.19, "direct_absorption_at_589_nm_per_μm": 0, "efficiency_of_an_ideal_solar_cell_0.5_μm_thick_by_direct_absorption_percent": 0.0}, "structure": {"cell": {"a": 12.424, "b": 7.226, "c": 7.331, "beta": 125.69}, "sites": [["Li", "2a", 0, 0, 0], ["Tl", "4c", 0.1407, 0.4165, 0.3634], ["Cr", "2b", 0, 0.0141, 0.5], ["Cr", "4c", 0.2488, 0.7643, 0.0016], ["F", "4c", 0.0799, 0.0244, 0.3473], ["F", "4c", 0.119, 0.2109, 0.6855], ["F", "4c", 0.1232, 0.8243, 0.6892], ["F", "4c", 0.1268, 0.2121, 0.0614], ["F", "4c", 0.1328, 0.8161, 0.0761], ["F", "4c", 0.184, 0.514, 0.9359]], "relaxed_in": "r²SCAN+U (U = 1 eV on Cr)", "starting_structure": "a calculated one from the Alexandria database"}, "ground_state": {"method": "r²SCAN+U", "program": "dft", "energy_above_hull_meV_per_atom": 13, "magnetic_order": "antiferromagnetic"}, "notes_on_the_results": {"notes": ["Every transition is moved up by 1.68 eV, which makes the least direct gap 4.96 eV, as in HSE06. The band gap in HSE06 is 4.94 eV, and without phonons nothing is absorbed between the two.", "The transition across r²SCAN+U's least direct gap is forbidden or nearly so: its Kane energy 2|p|²/m is under 0.01 eV. The first transition at that point whose mean Kane energy is 1 eV or more lies 2.85 eV higher.", "Direct absorption that is under 1 per μm, but can still matter in a thick piece, begins at the least direct gap of 4.96 eV.", "Some polarisation reaches 1 per μm at 5.28 eV, but from 5.32 to 5.50 eV none does, and only at 5.99 eV do they all. The first polarisation lies at 51° from c and the last at 14° from a, 89° apart. In between, the strongest absorption falls back to 0.43 per μm, at 5.46 eV.", "Up to 12 eV, the mean ε₂, smoothed by 0.1 eV, has peaks of 4.0 at 9.0 eV, 4.0 at 10.1 eV and 4.0 at 10.6 eV.", "A weaker band lies below the main absorption, and the onset at 1 per μm may be either's.", "The remaining notes are on the crystal's structure and ground state.", "The crystal's relaxation began in space group R-3m with 18 atoms in the primitive cell, and didn't keep that symmetry."]}, "run_times": {"this_property": ["HSE06 single point with band energies (36 atoms, 12 k-points, bands at 7 k-points, spin-polarised): 2.2 min on 16 vCPUs (Intel Xeon).", "r²SCAN+U single point with independent-particle optics (36 atoms, 108 k-points, 297 bands, k·p interpolation between the k-points, spin-polarised): 11 min on 16 vCPUs (Intel Xeon).", "r²SCAN+U single point with independent-particle optics (36 atoms, 108 k-points, 1 k-point for the optics, 88 empty bands, spin-polarised): 4.4 min on 16 vCPUs (Intel Xeon).", "Together these used 4.6 vCPU-hours."]}}